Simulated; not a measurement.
{"formula": "VNiGa2", "space_group": "P4/mmm", "property": "magnetic ground state among collinear orders", "method": {"name": "r²SCAN", "program": "dft", "known_error": "On metals of V to Ni other than oxides and halides in our tests, it told rightly whether a magnet has a net moment or is an antiferromagnet in 82 of 96, made strong magnets' net moments 14% too large on average, and gave moments to 13 of 22 that have no magnetic order. Its competing phases and elements may have used any of our builds. Put on one zero, their energies agreed within 0.13 meV per atom in nine of ten, but about one magnetic run in fifty ended in another state."}, "notes": ["The moments are spins alone, and a site's is that within a sphere whose radius is about 0.4 of its atom's shortest bond.", "Plain r²SCAN's moments in the antiferromagnetic metals that we tested were about right where the measured ones are large, but 1 to 2 μB too high where those are about 2 μB or less. Plain r²SCAN also gives moments, small or large, to many metals that have no magnetic order."], "caution": "Some of these results are doubtful; see the notes after them.", "structure": {"cell": {"a": 3.8, "c": 3.595}, "sites": [["V", "1a", 0, 0, 0], ["Ni", "1c", 0.5, 0.5, 0], ["Ga", "2e", 0, 0.5, 0.5]], "relaxed_in": "r²SCAN", "starting_structure": "a calculated one from the Alexandria database"}, "values": {"magnetic_order": "antiferromagnetic", "kind_of_order_is_decided_in_this_method": true, "net_moment_μB_per_formula_unit": 0.0, "site_moments_μB": {"V": [1.04, -1.04], "Ni": [0.44, -0.44]}, "list_of_orders": [{"order": "the ground state's order (spins opposed in all of the V–V pairs at 3.60 Å and none at 3.80 Å)", "energy_meV_per_magnetic_atom": -15.0}, {"order": "parallel spins (0.7 μB on V and 0.2 μB on Ni)", "energy_meV_per_magnetic_atom": 0}, {"order": "spins opposed in none of the V–V pairs at 3.60 Å and all at 3.80 Å (no moment on Ni)", "energy_meV_per_magnetic_atom": 4.7}, {"order": "spins opposed in none of the V–V pairs at 3.60 Å and half at 3.80 Å (0.6 μB on V and no moment on Ni)", "energy_meV_per_magnetic_atom": 13.4}]}, "ground_state": {"method": "r²SCAN", "program": "dft", "energy_above_hull_meV_per_atom": 85}, "notes_on_the_results": {"notes": ["By their coarse meshes of k-points, the list's energies can be several meV off.", "Spins are opposed in all of the V–V pairs at 3.60 Å and in none at 3.80 Å. The spins form alternating (001) layers, 3.6 Å apart.", "This is the lowest state found from seven collinear starts. The list's distances and energies, per V, are from rougher runs with fewer k-points, on the structure relaxed from parallel spins. With the full k-points, and relaxed only where that promised a gain, this state lies 14.3 meV per V below parallel spins. Relaxing this order promised next to no gain, so its structure is the one to which the parallel start relaxed. The list leaves out the state without moments, which lies at +23."]}}